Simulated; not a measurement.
{"material": "SnSb₂Te₄ on Bi₂Te₂S", "family": "stacked monolayers of unlike semiconductors", "design": {"first": "Bi2Te2S", "second": "SnSb2Te4"}, "what": "The band offsets of one monolayer on another. The barrier for an electron is the second sheet's conduction edge less the first's, and for a hole the first's valence edge less the second's. Where a sheet's two faces are of different elements, the one named last faces the other sheet. A polar sheet's free structure may be given either way up. No sheet's stability was tested. Structures are Cartesian, in Å.", "method": "The programs are VASP 6.6.1 (our patched build r9) and our DFT code, both without spin polarisation. Each free sheet is relaxed in r²SCAN+rVV10 in VASP, within its structure type, after a rough relaxation in PBEsol. Its band edges against the vacuum are from HSE06 in VASP, plus a shift by spin–orbit coupling. Its r²SCAN edges, which are given for comparison, are also VASP's, without the coupling. For Bi₂Te₂S, the spin–orbit shift is the difference between HSE06's bands with and without the coupling, in our DFT code. That sheet's bands are then interpolated onto a finer k-mesh, with the help of r²SCAN's bands with the coupling, also from our DFT code. For SnSb₂Te₄, the spin–orbit shift is from r²SCAN in VASP. A slightly strained common cell gives the spacing, the binding and the dipole that joining makes, which is added to the offsets. The stack is relaxed in r²SCAN+rVV10 in VASP, with no dipole correction. Its binding and dipole are from single points in r²SCAN+rVV10 in our DFT code, with a dipole correction and without spin–orbit coupling. The common cell stands for a twisted or incommensurate stack, on which the spacing and binding depend. The sheets' mixing of states and screening of each other are left out, as are excitons, and an alloy is one ordered cell. The check against measurements used only VASP, with spin–orbit shifts from r²SCAN, so the steps in our DFT code are untested against measurement.", "check_against_measurements": {"summary": "No barrier for electrons was scored against a measurement in this family. Five between dichalcogenides of Mo, W or Pt were missed by 0.07 eV on average (Baranowski 2017, Li 2021, Catanzaro 2023, Zhao 2024, Zhang 2025). The one that was found for another sheet, from MoS₂ into BN, is converted from two measurements for holes that disagree (Xing 2020, Huberich 2026), and the calculation is 1.3 eV under their mean. The barrier for holes failed its check, mostly through doubtful measurements that it missed by up to 2.8 eV, as from WSe₂ into SnS₂ (Zribi 2019). It was 0.4 to 0.5 eV too small into BN from three dichalcogenides (Ulstrup 2019, Sushko 2020, Magorrian 2022), and 0.4 too large from MoSe₂ into PbI₂ (Xiao 2020). From WS₂ into GaS it is 0.97 eV, against 0.58 for stoichiometric GaS and 0.92 for a sulphur-poor film (Lu 2021). The least change below is a guess from those misses. No binding energy was checked.", "properties": {"barrier for electrons": {"bar": "unchecked", "least_change_taken_as_resolved": "0.6 eV"}}, "failed": {"barrier for holes": "an error in a change of 1.12 eV, against a bar of 0.35 and 1.07 for predicting no change, mostly through three doubtful measurements among nine"}}, "caution": "Some of these results are doubtful; see the notes after them.", "first": {"name": "Bi2Te2S", "formula": "Bi2Te2S", "structure_type": "five planes, like Bi₂Te₃", "edges_against_the_facing_vacuum_eV": {"r2SCAN": {"valence": -5.664, "conduction": -4.424}, "HSE06": {"valence": -5.842, "conduction": -4.404}, "HSE06_with_spin_orbit_shift": {"valence": -5.607, "conduction": -5.032}}, "edges_in_this_cell's_zone": ["0.12 Å⁻¹ from Γ", "Γ"], "gap_eV": 0.576, "least_direct_gap_eV": 0.724, "vacuum_rise_from_far_to_facing_side_eV": 0.0, "before_relaxing": {"symbols": ["Te", "Bi", "S", "Bi", "Te"], "cell": [[4.5, 0.0, 0.0], [-2.25, 3.897114, 0.0], [0.0, 0.0, 18.231097]], "positions": [[0.0, 0.0, 7.0], [0.0, 2.598076, 8.5], [2.25, 1.299038, 9.115549], [0.0, 0.0, 9.731097], [0.0, 2.598076, 11.231097]]}, "relaxed": {"symbols": ["Te", "Bi", "S", "Bi", "Te"], "cell": [[4.242655, 0.0, 0.0], [-2.121328, 3.674247, 0.0], [0.0, 0.0, 21.050007]], "positions": [[0.0, 0.0, 7.0], [0.0, 2.449498, 8.779352], [2.121328, 1.224749, 10.525004], [-0.0, 0.0, 12.270655], [0.0, 2.449498, 14.050007]]}}, "second": {"name": "SnSb2Te4", "formula": "SnSb2Te4", "structure_type": "seven planes, like GeBi₂Te₄", "edges_against_the_facing_vacuum_eV": {"r2SCAN": {"valence": -5.018, "conduction": -4.162}, "HSE06": {"valence": -5.117, "conduction": -4.16}, "HSE06_with_spin_orbit_shift": {"valence": -5.003, "conduction": -4.419}}, "edges_in_this_cell's_zone": ["0.12 Å⁻¹ from Γ", "Γ"], "gap_eV": 0.585, "least_direct_gap_eV": 0.7, "vacuum_rise_from_far_to_facing_side_eV": 0.0, "before_relaxing": {"symbols": ["Sn", "Te", "Te", "Sb", "Sb", "Te", "Te"], "cell": [[4.36111, 0.0, 0.0], [-2.180555, 3.776832, 0.0], [0.0, 0.0, 25.060336]], "positions": [[0.0, 0.0, 12.530168], [0.0, 2.517888, 10.63714], [2.180555, 1.258944, 14.423196], [2.180555, 1.258944, 8.655442], [-0.0, 2.517888, 16.404894], [0.0, 0.0, 7.0], [0.0, 0.0, 18.060336]]}, "relaxed": {"symbols": ["Sn", "Te", "Te", "Sb", "Sb", "Te", "Te"], "cell": [[4.321106, 0.0, 0.0], [-2.160553, 3.742188, 0.0], [0.0, 0.0, 25.060537]], "positions": [[0.0, 0.0, 12.530268], [-0.0, 2.494792, 10.636823], [2.160553, 1.247396, 14.423714], [2.160553, 1.247396, 8.658553], [-0.0, 2.494792, 16.401983], [0.0, 0.0, 7.0], [0.0, 0.0, 18.060537]]}}, "alignment": "type II or III, which this method doesn't settle. In the free sheets the conduction edge of Bi₂Te₂S is 0.03 eV below the valence edge of SnSb₂Te₄, and with the dipole it is 0.05 eV above", "barriers_from_first_into_second_eV": {"electron": 0.531, "hole": -0.522}, "stack": {"principal_strains": [[0.0093, 0.0093], [-0.009, -0.009]], "spacing_A": 3.587, "rigid_binding_meV_per_A2": 14.4, "rise_of_second_sheet_by_the_dipole_eV": -0.082, "before_relaxing": {"symbols": ["Te", "Bi", "S", "Bi", "Te", "Te", "Bi", "S", "Bi", "Te", "Te", "Bi", "S", "Bi", "Te", "Te", "Bi", "S", "Bi", "Te", "Te", "Bi", "S", "Bi", "Te", "Te", "Bi", "S", "Bi", "Te", "Te", "Bi", "S", "Bi", "Te", "Sn", "Te", "Te", "Sb", "Sb", "Te", "Te", "Sn", "Te", "Te", "Sb", "Sb", "Te", "Te", "Sn", "Te", "Te", "Sb", "Sb", "Te", "Te", "Sn", "Te", "Te", "Sb", "Sb", "Te", "Te", "Sn", "Te", "Te", "Sb", "Sb", "Te", "Te", "Sn", "Te", "Te", "Sb", "Sb", "Te", "Te", "Sn", "Te", "Te", "Sb", "Sb", "Te", "Te"], "cell": [[11.329266, 0.0, 0.0], [-5.664633, 9.811433, 0.0], [0.0, 0.0, 35.692544]], "positions": [[7.2831, 1.401633, 7.0], [4.8554, 0.934423, 8.779352], [5.664633, 3.270478, 10.525004], [7.2831, 1.401633, 12.270655], [4.8554, 0.934423, 14.050007], [6.473867, 5.606533, 7.0], [4.046167, 5.139322, 8.779352], [4.8554, 7.475378, 10.525004], [6.473867, 5.606533, 12.270655], [4.046167, 5.139322, 14.050007], [3.236933, 2.803267, 7.0], [0.809233, 2.336056, 8.779352], [1.618467, 4.672112, 10.525004], [3.236933, 2.803267, 12.270655], [0.809233, 2.336056, 14.050007], [0.0, 0.0, 7.0], [3.236933, 9.344222, 8.779352], [9.7108, 1.868845, 10.525004], [0.0, 0.0, 12.270655], [3.236933, 9.344222, 14.050007], [2.4277, 7.008166, 7.0], [0.0, 6.540956, 8.779352], [0.809233, 8.877012, 10.525004], [2.4277, 7.008166, 12.270655], [0.0, 6.540956, 14.050007], [-0.809233, 4.2049, 7.0], [8.092333, 3.737689, 8.779352], [-2.4277, 6.073745, 10.525004], [-0.809233, 4.2049, 12.270655], [8.092333, 3.737689, 14.050007], [-1.618466, 8.4098, 7.0], [-4.046166, 7.942589, 8.779352], [2.4277, 0.467212, 10.525004], [-1.618466, 8.4098, 12.270655], [-4.046166, 7.942589, 14.050007], [1.928467, 8.5798, 23.162276], [2.7377, 6.243744, 25.055721], [0.31, 6.710955, 21.26883], [0.31, 6.710955, 27.033991], [2.7377, 6.243744, 19.290561], [1.928467, 8.5798, 28.692544], [1.928467, 8.5798, 17.632007], [5.1654, 5.776533, 23.162276], [5.974633, 3.440478, 25.055721], [3.546933, 3.907689, 21.26883], [3.546933, 3.907689, 27.033991], [5.974633, 3.440478, 19.290561], [5.1654, 5.776533, 28.692544], [5.1654, 5.776533, 17.632007], [8.402333, 2.973267, 23.162276], [9.211566, 0.637211, 25.055721], [6.783866, 1.104422, 21.26883], [6.783866, 1.104422, 27.033991], [9.211566, 0.637211, 19.290561], [8.402333, 2.973267, 28.692544], [8.402333, 2.973267, 17.632007], [-2.1177, 7.178166, 23.162276], [-1.308466, 4.842111, 25.055721], [7.5931, 5.309322, 21.26883], [7.5931, 5.309322, 27.033991], [-1.308466, 4.842111, 19.290561], [-2.1177, 7.178166, 28.692544], [-2.1177, 7.178166, 17.632007], [1.119233, 4.3749, 23.162276], [1.928467, 2.038844, 25.055721], [-0.499233, 2.506055, 21.26883], [-0.499233, 2.506055, 27.033991], [1.928467, 2.038844, 19.290561], [1.119233, 4.3749, 28.692544], [1.119233, 4.3749, 17.632007], [4.356167, 1.571633, 23.162276], [-0.499233, 9.047011, 25.055721], [-2.926933, 9.514222, 21.26883], [-2.926933, 9.514222, 27.033991], [-0.499233, 9.047011, 19.290561], [4.356167, 1.571633, 28.692544], [4.356167, 1.571633, 17.632007], [0.31, 0.17, 23.162276], [6.783867, 7.645378, 25.055721], [4.356167, 8.112589, 21.26883], [4.356167, 8.112589, 27.033991], [6.783867, 7.645378, 19.290561], [0.31, 0.17, 28.692544], [0.31, 0.17, 17.632007]]}, "relaxed": {"symbols": ["Te", "Bi", "S", "Bi", "Te", "Te", "Bi", "S", "Bi", "Te", "Te", "Bi", "S", "Bi", "Te", "Te", "Bi", "S", "Bi", "Te", "Te", "Bi", "S", "Bi", "Te", "Te", "Bi", "S", "Bi", "Te", "Te", "Bi", "S", "Bi", "Te", "Sn", "Te", "Te", "Sb", "Sb", "Te", "Te", "Sn", "Te", "Te", "Sb", "Sb", "Te", "Te", "Sn", "Te", "Te", "Sb", "Sb", "Te", "Te", "Sn", "Te", "Te", "Sb", "Sb", "Te", "Te", "Sn", "Te", "Te", "Sb", "Sb", "Te", "Te", "Sn", "Te", "Te", "Sb", "Sb", "Te", "Te", "Sn", "Te", "Te", "Sb", "Sb", "Te", "Te"], "cell": [[11.329266, 0.0, 0.0], [-5.664633, 9.811433, 0.0], [0.0, 0.0, 35.712202]], "positions": [[7.283731, 1.402822, 7.0], [4.853173, 0.935463, 8.761619], [5.663613, 3.269139, 10.504505], [7.286056, 1.397665, 12.223503], [4.868037, 0.919672, 13.983228], [6.471742, 5.606357, 7.000225], [4.048947, 5.141419, 8.76048], [4.844007, 7.477166, 10.495908], [6.473333, 5.611807, 12.233231], [4.03202, 5.127394, 14.003449], [3.237671, 2.802457, 7.000472], [0.808848, 2.333421, 8.761211], [1.619491, 4.668281, 10.50988], [3.230916, 2.805471, 12.233698], [0.806613, 2.330114, 14.020967], [0.000457, 0.000693, 7.001059], [3.238128, 9.342937, 8.761971], [9.715068, 1.88032, 10.49995], [0.001434, 0.000282, 12.243548], [3.253627, 9.352195, 14.010538], [2.426512, 7.008791, 7.001201], [-0.001142, 6.541598, 8.758591], [0.815366, 8.879812, 10.505287], [2.423539, 7.007414, 12.24108], [0.003276, 6.543618, 14.027458], [-0.808058, 4.206063, 7.001115], [8.093012, 3.736604, 8.760926], [-2.433562, 6.072016, 10.503863], [-0.802674, 4.20872, 12.238867], [8.082366, 3.757036, 13.984264], [-1.617965, 8.407721, 7.000956], [-4.046738, 7.944064, 8.763522], [2.436091, 0.459433, 10.495815], [-1.618355, 8.403102, 12.239278], [-4.05211, 7.945484, 14.021741], [1.932617, 8.580818, 23.157822], [2.737587, 6.242697, 25.053812], [0.310764, 6.711332, 21.246396], [0.309708, 6.711279, 27.040353], [2.731763, 6.242438, 19.266413], [1.929183, 8.579024, 28.711231], [1.911413, 8.574972, 17.589684], [5.165383, 5.778789, 23.153197], [5.974785, 3.440232, 25.058048], [3.546894, 3.909009, 21.252745], [3.548617, 3.906302, 27.040118], [5.972985, 3.443212, 19.287868], [5.165733, 5.777334, 28.711822], [5.188645, 5.791295, 17.598279], [8.403063, 2.973525, 23.152497], [9.210292, 0.636278, 25.055504], [6.782103, 1.103635, 21.255139], [6.78407, 1.1058, 27.039572], [9.21453, 0.635567, 19.271493], [8.402562, 2.973298, 28.712202], [8.411805, 2.946568, 17.618805], [-2.119981, 7.179915, 23.153832], [-1.307664, 4.842909, 25.054186], [7.597986, 5.309498, 21.256682], [7.591291, 5.307761, 27.040249], [-1.301654, 4.847731, 19.269885], [-2.117717, 7.178981, 28.711228], [-2.12127, 7.17644, 17.579211], [1.118339, 4.371946, 23.156013], [1.927292, 2.040487, 25.054186], [-0.504907, 2.506272, 21.257285], [-0.498805, 2.506626, 27.041711], [1.923296, 2.041139, 19.267787], [1.118472, 4.37504, 28.71097], [1.125434, 4.378622, 17.57599], [4.352736, 1.568443, 23.150085], [-0.499297, 9.047196, 25.054918], [-2.926594, 9.518974, 21.26292], [-2.925597, 9.513243, 27.04145], [-0.496791, 9.03779, 19.273078], [4.355623, 1.571554, 28.712142], [4.339766, 1.591522, 17.620258], [0.309757, 0.167845, 23.149196], [6.785235, 7.645442, 25.053753], [4.357159, 8.106812, 21.262806], [4.355441, 8.113368, 27.042], [6.784883, 7.646274, 19.260547], [0.30972, 0.16986, 28.711368], [0.307571, 0.1652, 17.576265]]}}, "notes_on_the_results": {"warnings": ["Whatever its alignment is said to be, the junction has next to no gap, by HSE06's or r²SCAN's edges or at the k-points of the strained stack. Electrons can then cross between the sheets, which the stack's coarse k-mesh counts badly, so the dipole, the barriers and the type of alignment are unreliable."]}, "run_times": ["HSE06 bands of a free sheet in our DFT code, on 12×12 k-points (5 atoms): 15 s on 16 vCPUs (AMD EPYC).", "HSE06 bands of a free sheet with spin–orbit coupling in our DFT code, on 12×12 k-points (5 atoms): 1,096 s on 16 vCPUs (Intel Xeon).", "r²SCAN bands of a free sheet with spin–orbit coupling in our DFT code, on 24×24 k-points (5 atoms): 25 s on 16 vCPUs (Intel Xeon).", "single point in r²SCAN+rVV10, in our DFT code, 3 runs (35 to 84 atoms): 37 to 79 s each on 16 vCPUs (Intel Xeon)."]}